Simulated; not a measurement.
{"formula": "MoS2", "space_group": "P6_3/mmc", "property": "point defect", "of": {"defect": "Sb on S's site"}, "method": {"name": "HSE06 supercell at one k-point, with the atoms relaxed from where r²SCAN+rVV10 left them after a search in PBEsol, and corrected for its size, with r²SCAN+rVV10's changes of energy in a larger supercell of 114 atoms", "program": "VASP 6.6.1, with our DFT code for the band gap and the permittivities, and pydefect 0.10.1 for the correction", "known_error": "This sort of defect wasn't checked systematically, but donors' levels deeper than 0.1 eV were 0.3 eV from measured ones on average, and anion vacancies' 0.5 eV; those tests had no larger supercell and no relaxation in the hybrid. This method failed a later check on impurities of many sorts, though it would have passed without the cases in Ge. It missed 11 of 52 measured levels, and we allowed at most a fifth. With each missed one put at a band edge, it was off by 17% of the gap on average, and a guess of mid-gap by 24%. That leaves out 54 more, which it hadn't settled or hadn't been run for. Of the 33 in hosts other than Ge it missed 2, and was off by 9%, against that guess's 24%."}, "notes": ["Charges from +1 to −1 were calculated, in a supercell of 54 atoms whose images lie 9.5 Å apart. There, at one mean-value k-point, away from Γ, VASP relaxed ten defect structures with PBEsol, and then, with r²SCAN+rVV10, the best at each charge that the defect held. A relaxation stops, often at its first step in the second functional, once it is predicted to gain under 4 meV more in the first or 8 meV in the second, and that gain is counted. One that runs out of steps may have up to 50 meV left. The size correction (after Kumagai and Oba) uses a static permittivity of 5.8 to 14.8 by axis.", "Only the nearest neighbours are listed, so longer bonds may be left out."], "caution": "Some of these results are doubtful; see the notes after them.", "structure": {"cell": {"a": 3.173, "c": 12.435}, "sites": [["Mo", "2c", "1/3", "2/3", 0.25], ["S", "4f", "1/3", "2/3", 0.6249]], "relaxed_in": "r²SCAN+rVV10", "starting_structure": "a measured one from the Crystallography Open Database"}, "values": {"host_band_gap_eV": 1.45, "stable_charges": [0, -1], "transition_levels": [{"charges": "0/-1", "above_valence_band_eV": null, "below_conduction_band_eV": null}]}, "ground_state": {"method": "r²SCAN+rVV10", "program": "our DFT code", "energy_above_hull_meV_per_atom": 0, "magnetic_order": "none"}, "notes_on_the_results": {"notes": ["VASP then relaxed the perfect cell and three of the defect's structures in HSE06, on the same lattice but without dispersion forces. The perfect cell's atoms moved by up to 0.02 Å, which gained 0.19 eV, and the defect's structures were given the same moves beforehand. The valence-band top is the perfect cell's highest level, moved by r²SCAN's step from its k-point to the true top. The gap of 1.45 eV is HSE06's by our DFT code on r²SCAN's structure, less the 0.02 eV by which relaxing narrowed it at the cell's k-point.", "A carrier is widely spread in the hybrid. In so small a cell its exchange with itself and the size correction then make its level too deep, so that isn't settled. In our tests such acceptors came out 0.15 to 0.35 eV deeper than measured.", "With r²SCAN+rVV10, VASP also relaxed the states that are stable or nearly so in a larger supercell, of 114 atoms whose images lie 13.8 Å apart, and corrected them likewise. That changed their energies by +0.03 eV at +1, +0.01 eV at 0 and −0.04 eV at −1. HSE06 wasn't run in that cell, and its energies at those charges are given the same changes.", "As the Fermi level rises through the gap, the defect's charge goes from 0 to −1. (0/−1) isn't settled, and came out 0.15 eV above the valence-band top and 1.30 eV below the conduction-band bottom. No positive state was found to be stable in the gap (though the crossing (+1/0) lies only 0.09 eV inside the valence band).", "Counting from the valence-band top, the study from r²SCAN+rVV10's energies, in HSE06's gap of 1.47 eV on r²SCAN's structure, has (0/−1) shallow, about 0.086 eV from the valence-band top by a hydrogen-like model.", "At a charge of −1, it has 3 Mo at 2.69 Å and 6 S at 3.21 Å, where S had 3 Mo at 2.39 Å and 6 S at 3.17 Å, and lies 0.3 Å off the site. At a charge of 0, with one unpaired electron and 66% of the atoms' spin on eight Mo, it has 3 Mo at 2.68 to 2.71 Å and 6 S at 3.21 Å, where S had 3 Mo at 2.39 Å and 6 S at 3.17 Å, and lies 0.4 Å off the site.", "The defect's own relaxation in HSE06 gained 0.01 eV at +1, 0.00 eV at 0 and 0.01 eV at −1. At a charge of 0 a carrier has a wide orbital, which in so small a cell gains up to 0.13 eV too much by exchange with itself, so it may be bound that much less.", "The following capture's numbers are only for information, and aren't settled, since its level isn't. At a charge of 0 the defect can capture an electron from the conduction-band bottom, which frees 1.30 eV. The atoms then move, by 0.4 amu^½ Å in mass-weighted distance, and give 0.01 eV to phonons, so the emission peaks at 1.29 eV. They relax too little within the cell for the phonons' energy to be told from noise, but by a classical estimate the band is 0.06 eV wide at half its height at 300 K. As it came, that energy is 43 meV, for a Huang–Rhys factor of 0.3, which is only for information. The two states' parabolas cross 33.0 eV up, which is the classical barrier to capture without light. Any error in HSE06's gap passes into these energies.", "The functionals r²SCAN+rVV10, HSE06 and DD-RSH-CAM agree that this defect can turn negative (an acceptor level), and that it is stable at a charge of 0 and −1. A level counts here however deep it is, and needn't dope the crystal. No level has a value in two of them. These results aren't independent: each hybrid starts from r²SCAN+rVV10's structures and spins and tries no other charge, and r²SCAN+rVV10 takes HSE06's band edges.", "The remaining notes are on the crystal's structure and ground state.", "At its size, the gap in r²SCAN+rVV10 is typically 20 to 40% too narrow, by our tests, and can be under half the real one."]}, "run_times": {"this_property": ["Our DFT code, r²SCAN single point, 2 runs (6 atoms): 4 s (98 k-points) and 9 s (432 k-points) on 4 vCPUs (Intel Xeon).", "Our DFT code, r²SCAN single point with band energies, 4 runs (6 atoms): from 7 s (98 k-points, bands at 8 k-points) to 11 s (98 k-points, bands at 79 k-points) on 4 vCPUs (Intel Xeon), summing to 34 s.", "Our DFT code, HSE06 single point with band energies (6 atoms, 243 k-points, bands at 4 k-points): 47 s on 16 vCPUs (Intel Xeon).", "Our DFT code, r²SCAN DFPT Γ-point phonons, permittivity and Born charges with their ground state (6 atoms, 243 k-points, further k-points of its own for the field's response): 12 s on 16 vCPUs (Intel Xeon).", "pydefect, finite-size charge corrections, 16 runs: 1 to 4 s each on 4 vCPUs (AMD EPYC), summing to 39 s.", "Its runs, timed or not, include those on the perfect crystal, and the semilocal search for the defect's structures."]}}